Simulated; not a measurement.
{"formula": "LiCrAsO", "space_group": "Pmma", "property": "Bader charges", "method": {"name": "r²SCAN, with Bader's analysis of the density", "program": "our DFT code", "known_error": "In our tests on over 100 crystals, our DFT code's and VASP's mean charges of an element differed by 0.01 e in the median, and by about 0.3 e at most, in perchlorates, where our DFT code's match a calculation with all the electrons."}, "notes": ["A Bader charge is not an oxidation state: in a salt it's usually smaller, and in an alloy it also counts how the atoms share the space.", "Our own script averages the atoms' charges, and gives any maximum of the density on a bond between two like atoms of a non-metal or metalloid to those atoms.", "Electrons between the atoms, as in an electride, count as an atom's unless the density has a maximum there.", "The remaining notes are on the crystal's structure and ground state.", "r²SCAN can give a metal moments that are too large, or that the real one lacks, and can choose the wrong order."], "caution": "The crystal's structure or ground state is in some doubt; see the notes after the results.", "values": {"mean_charges_e": {"Li": 0.89, "Cr": 1.31, "As": -0.88, "O": -1.32}, "mean_basin_volumes_Å3": {"Li": 3.4, "Cr": 9.4, "As": 29.1, "O": 14.7}}, "structure": {"cell": {"a": 5.524, "b": 3.239, "c": 6.329}, "sites": [["Li", "2e", 0.25, 0, 0.3531], ["Cr", "2b", 0, 0.5, 0], ["As", "2e", 0.25, 0, 0.7812], ["O", "2f", 0.25, 0.5, 0.2106]], "relaxed_in": "r²SCAN", "starting_structure": "a calculated one from the Open Quantum Materials Database"}, "ground_state": {"method": "r²SCAN", "program": "our DFT code", "energy_above_hull_meV_per_atom": 220, "magnetic_order": "ferromagnetic", "kind_of_order_is_decided_in_this_method": false}, "notes_on_the_results": {"notes": ["The remaining notes are on the crystal's structure and ground state.", "The magnetic order is undecided, since the lowest states are too close to rank with confidence.", "The ground state's bands, in r²SCAN, touch or overlap only slightly, and that functional can close a real gap."]}, "run_times": {"this_property": ["Our DFT code, r²SCAN single point with Bader charges (8 atoms, 768 k-points, spin-polarised): 42 s on 16 vCPUs (Intel Xeon)."]}}